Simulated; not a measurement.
{"formula": "Ti3Nb2Ir", "space_group": "Cmmm", "property": "optical response and colour of a metal", "method": {"name": "r²SCAN", "program": "dft", "known_error": "In our tests on 21 metals, its reflectance near 633 nm missed the measured one by 4 percentage points in the median, but by 19 to 28 in copper, TiN and AuAl₂, and in an earlier test by 38 in VN."}, "notes": ["The spectrum is that of independent particles, without local fields or spin–orbit coupling. The free electrons' damping isn't calculated, but taken as 0.1 eV. The transitions between bands are smeared by 0.1 eV, and their lifetimes, which would smooth peaks and dips, are left out.", "A reflectance is a flat surface's at normal incidence, and the colour is that of its mirror reflection in daylight. They and ε are means over polarisations. The film is free-standing and has that mean ε, and the sunlight is AM1.5G. The sphere is far smaller than the wavelength, and a value for a range is a mean over photon energy.", "The lowest plasmon is taken as the first energy at which ε₁ rises through zero with an ε₂ under 2, or under 5 if that zero is sharp. The strongest peak of energy loss can lie far higher. Over 8 eV ε₁ often grazes zero, so the plasmon can be many eV wide, and another zero could have counted. Its energy hasn't been tested against measurement."], "structure": {"cell": {"a": 4.424, "b": 13.378, "c": 6.631}, "sites": [["Ti", "4k", 0, 0, 0.2695], ["Ti", "8n", 0, 0.3304, 0.2668], ["Nb", "2b", 0.5, 0, 0], ["Nb", "2c", 0.5, 0, 0.5], ["Nb", "4i", 0, 0.1661, 0], ["Ir", "4j", 0, 0.1676, 0.5]], "relaxed_in": "r²SCAN", "starting_structure": "a calculated one from the Alexandria database"}, "values": {"unscreened_plasma_energy_of_free_electrons_eV": 4.07, "least_unscreened_plasma_energy_over_polarisations_eV": 3.78, "polarisation_of_plasmon_and_onset": "along a", "lowest_plasmon_eV": 11.48, "interband_onset_eV": null, "reflectance_percent": {"450 nm": 59, "550 nm": 60, "633 nm": 59, "650 nm": 59}, "permittivity_at_633_nm": {"ε1": 1.5, "ε2": 28}, "interband_ε2": {"0.5 eV": 115, "0.75 eV": 62, "1 eV": 41, "1.25 eV": 32, "1.5 eV": 27, "2 eV": 28, "3 eV": 18, "5 eV": 11}, "colour_CIELAB": {"L*": 82, "a*": -2, "b*": 1, "C*": 2}, "sunlight_absorbed_by_an_opaque_piece_percent": 36, "daylight_through_a_10_nm_film_percent": 15, "width_of_hyperbolic_range_eV": 0.0, "absorption_of_a_small_sphere_in_water_um2_per_um3": {"400 to 700 nm": 11, "700 to 1350 nm": 4.4}, "mean_interband_ε2_from_800_to_2500_nm": 50}, "ground_state": {"method": "r²SCAN", "program": "dft", "energy_above_hull_meV_per_atom": 49, "magnetic_order": "none"}, "notes_on_the_results": {"notes": ["The free electrons' plasma energy is 4.07 eV (4.3 along a, 4.1 along b and 3.8 along c). The plasmon is given for light polarised along a, where the crystal conducts best. With the transitions between bands, the lowest plasmon lies at 11.48 eV, where that polarisation's ε₁ rises through zero and ε₂, with the free electrons' part, is 1.3.", "For light polarised along a, the ε₂ of the transitions between bands is already over 1 at 0.3 eV, the lowest energy that is looked at, so no onset is given. A clear window, in which it stays under 1 just above the plasmon, is looked for only where the plasmon lies under 5 eV.", "At 633 nm, by axis, ε is −1.7 + 29i along a, −2.0 + 25i along b and 8.1 + 31i along c. Depending on the polarisation, it reflects 61% along a, 59% along b and 57% along c, a contrast of 3 points by the unrounded values.", "The absorption of a small sphere of it in water has no strong, clear peak between 0.5 and 5 eV, but rises to 42 μm² per μm³ by 5 eV. The sphere's plasmon needs ε₁ near −3.5 and a small ε₂.", "From 1.44 eV to 2.24 eV, ε₁ is negative for one polarisation and positive for another, and that is the widest of several such stretches. But to count as hyperbolic it has to be larger in size than ε₂ in both, and no such range is 0.05 eV wide. Within that stretch it comes nearest at 1.56 eV, where ε is −2.7 + 28i along a, −5.9 + 30i along b and 5.1 + 25i along c."]}, "run_times": {"this_property": ["r²SCAN single point with independent-particle optics (12 atoms, 320 k-points, 80-point k-mesh for the optics, 200 bands, k·p interpolation between the k-points): 1.9 min on 4 vCPUs (AMD EPYC)."]}}